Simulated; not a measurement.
{"formula": "In3VO6", "space_group": "R-3", "property": "electronic permittivity and Born charges", "method": {"name": "HSE06 perturbation theory, with the ions held, on the structure from r²SCAN+U (U = 1 eV on V)", "program": "dft", "known_error": "In our tests of HSE06 on 15 magnetic insulators, beside four in which it gave no value or didn't finish, the electronic permittivity was typically 6% from the measured one, and no crystal's mean error was much over 10%, except in two compounds of Eu, whose values were 20 and 51% too high."}, "notes": ["The remaining notes are on the crystal's structure and ground state.", "In our tests on oxides, the gap in r²SCAN with a U missed measured ones by 0.5 eV on average, and was about as often too wide as too narrow.", "r²SCAN+U can choose the wrong magnetic order, or give one to a crystal that really has none."], "caution": "Some of these results are doubtful; see the notes after them.", "values": {"electronic_permittivity": null, "refractive_index": null, "principal_refractive_indices": null, "birefringence": null, "reflectance_below_the_gap": null, "electronic_polarisability_Å3_per_formula_unit": null, "electronic_permittivity_tensor": null, "born_charges_e": null}, "structure": {"cell": {"a": 9.013, "c": 10.575}, "sites": [["In", "18f", 0.0421, 0.2676, 0.2061], ["V", "3a", 0, 0, 0], ["V", "3b", 0, 0, 0.5], ["O", "18f", 0.0246, 0.2061, 0.4023], ["O", "18f", 0.0261, 0.186, 0.8807]], "relaxed_in": "r²SCAN+U (U = 1 eV on V)", "starting_structure": "a calculated one from the Alexandria database"}, "ground_state": {"method": "r²SCAN+U", "program": "dft", "energy_above_hull_meV_per_atom": 31, "magnetic_order": "ferromagnetic", "kind_of_order_is_decided_in_this_method": false}, "notes_on_the_results": {"notes": ["No permittivity is given. In HSE06 this magnet came out with no gap, or almost none. Its states weren't searched in that functional, so that needn't be the lowest.", "The remaining notes are on the crystal's structure and ground state.", "The magnetic order is undecided, since the lowest states are too close to rank with confidence.", "The gap depends on the order: in r²SCAN+U and on the same k-points, another state, with a net moment of 1.0 μB per formula unit, has a gap that is 0.13 eV wider."]}, "run_times": {"this_property": ["HSE06 single point (20 atoms, 32 k-points, spin-polarised): 2.0 min on 16 vCPUs (AMD EPYC)."]}}